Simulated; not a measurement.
{"film": "amorphous InGaZnO₄ (cooled at 3 K/ps)", "defect": "an oxygen vacancy", "series": "Oxygen vacancies in amorphous InGaZnO₄ (cooled at 3 K/ps), from site to site", "method": "Plane-wave PAW DFT in our DFT code, at the one k-point (¼, ¼, ¼) and at the film's own fixed lattice. r²SCAN found the structures, with the middle of a smooth cutoff at 330 eV in the searches and then at 540 eV. HSE06, DD-PBE0 and HISS are single points at those structures, at 510 eV. DD-PBE0 has 1/ε∞ = 0.275 of exact exchange, by the film's calculated ε∞, and HISS is a double range-separated hybrid. An even number of electrons was relaxed without spin, and then tested for a lower magnetic state in r²SCAN, but in the hybrids only at saddles with a narrow gap. \"HSE06, relaxed\" is no single point, but has each structure converged again in HSE06. At each charge DFT relaxed starting structures about the site, and for a full shell that stayed there a learned potential proposed more. The lowest form at the site was taken, which needn't be the lowest in the cell. Where hops were searched, it then settled, step by step, into any lower minimum that it reaches with its electrons kept, either over less than 0.2 eV or, if that minimum is no hop away, by a way no higher than its lowest hop. Values are for the settled form unless they say otherwise. A vacancy lies at that O site of the perfect film which is left over when all O are matched to those by the least movement, so it can move while trapped electrons stay on some of the same metals. An ionised one often settles at another site, and its main level then includes that move. Annealing, which wasn't done, would let an ionised one find lower sites and the glass close up further about it, and so raise its levels. A formation energy has the Fermi level at the conduction edge, counts O from ½O₂ and H from ½H₂ at rest, and has Kumagai and Oba's correction for a charge's images. A level (q/q′) is the Fermi level at which those charges tie. Levels are counted from the same method's conduction edge in the perfect cell, with its atoms at rest, so a negative one is in the gap and a positive one in the band. That edge is at Γ, from a 2×2×2 mesh. Electrons that spread over more than a quarter of the atoms are the band's, and give no value. Atoms' shares and charges, lengths and harmonic wavenumbers are r²SCAN's. A free energy adds the ideal gas and three modes for each atom that comes or goes, and no other change in the film's vibrations or edges. To see whether the glass itself had relaxed, each full shell's form was undone, with any missing O put back in the best of up to 25 holes. A form one hop away wasn't, and may include such a gain. It's the end of one of the lowest few hops, and others may end lower. In, Ga and Zn count as bonded to O within 2.65, 2.35 and 2.5 Å, and to H within 2.45, 2.2 and 2.25. A bond to O is broken or made if it passes that by 0.15 Å on both sides. Coordinates are in Å from the O, the vacant site, the H or the middle of two H.", "film's_making": "The film is modelled by 8 cubic, periodic and stoichiometric cells of 168 atoms, with no surface and no hydrogen of their own. A learned potential cooled each from a melt, at 3 K/ps from 1,900 to 700 K, at no pressure. r²SCAN relaxed the cells to zero pressure, though a cube keeps a shear stress of about 1 GPa, and aged them: it put a vacancy (neutral, and +2) or a proton at each O, or a hydride beside each metal atom, relaxed, undid that and relaxed again, and kept any form that was over 0.04 eV lower with no O–O or metal–metal bond. A wider search can still find lower ones. A sputtered or ALD film isn't made so, and its structure may differ.", "known_errors": "At 34 sites r²SCAN's search was repeated with twice the effort and another seed. Of their 60 forms, 49 kept their energy within 0.05 eV. Seven came out lower, by up to 0.4 eV (about 30% of r²SCAN's gap), and four higher, by up to 0.75. Forms in five compositions were relaxed again in cells eight times as large, in r²SCAN at the lower cutoff and with no new search. Some bare vacancies then gave their electrons to the band, and fell by 0.4 to 1.5 eV (30% of r²SCAN's gap or more), so the small cell can hold forms that a film wouldn't. They were all three neutral ones whose filled level lay within 0.3 eV of the conduction edge, three of 13 from there to 0.7, and seven of nine at +1 within 0.6, but none of 13 deeper forms. With electrons kept at the defect, 39 levels moved by 0.05 eV (root mean square; 4% of that gap), and 81 formation energies by 0.06, but 20 others, in which more than five atoms move over 0.5 Å, by 0.18 (15%). At the same structures, 16 r²SCAN levels differed in VASP by 0.04 eV, and 40 formation energies by 0.07 (root mean squares; 3 and 5% of the gap). From each method's conduction edge, 29 levels lay on average 0.57 eV higher in r²SCAN than in the RPA with G₀W₀'s edge, and 0.40 higher in HSE06 (19 and 14% of G₀W₀'s gap). DD-PBE0's and HISS's differed from the RPA's by 2 and 5% of it (root mean squares), though their gaps are 17% wider. Where the ionised vacancy barely stays at its site, how far it settles depends on the search. ", "lab_check": "We found no measured thermodynamic level or formation energy of this defect in an amorphous film, so those and their trends with composition are unchecked. In crystalline ZnO, each method makes the vacancy deep, with no stable +1 charge, as is observed. Its filled level's depth there was 32% (1.0 eV) less than its absorption peak's energy in HSE06, which misses our bar of 0.8 eV, and 9 to 11% less in DD-PBE0 and HISS. With no bar set, 53 neutral vacancies' filled levels in amorphous InGaZnO₄ were compared with the mean optical depths of states in two sorts of transistor, which were put down to vacancies only by comparison with DFT. On average HSE06's were 17 and 31% too shallow, DD-PBE0's 36 and 13% too deep, and HISS's within 15%. HSE06's gap of amorphous InGaZnO₄ is 21% under measured ones, and DD-PBE0's and HISS's are 8 to 9% over.", "cell": {"atoms": "In24 Ga24 Zn24 O96", "side_Å": 12.88, "film's_density_g/cm³": 5.88}, "site": "cell 5, site 127 (In2Zn), an O that was chosen at random, apart from its cell's others", "that_O_in_the_perfect_film": {"its_metals_(and_how_many_O_each_has)": "Zn at 1.87 Å (4 O), In at 2.04 Å (6 O), In at 2.04 Å (5 O)", "Bader_charge_e": -1.24, "electron's_potential_energy_over_the_mean_at_O_eV": 0.43, "atoms_within_3.5_Å_xyz": "O 0.00 0.00 0.00; Zn -1.71 0.72 0.20; In 0.85 -0.84 -1.65; In 0.38 -1.30 1.53; O 0.99 -2.63 -0.13; O 0.89 0.54 2.78; O -1.83 1.01 2.12; O 0.30 0.79 -2.94; O -1.33 -1.87 -2.03; O -0.20 2.95 0.97; O -1.94 2.19 -1.30; O -1.48 -2.15 1.86; O 2.97 -0.43 -1.29; O 2.61 1.89 0.59; Ga -0.29 2.00 2.61"}, "cell's_gap_eV": {"r²SCAN": 1.35, "HSE06": 2.49, "DD-PBE0": 3.43, "HISS": 3.4, "HSE06, relaxed": 2.57}, "calculated_static_permittivity_in_the_correction": 12.8, "charges": [{"charge": "+2", "starting_structures": "28", "has_settled_at_another_O_site": {"its_metals_(and_how_many_O_each_has)": "Ga at 1.89 Å (4 O), Zn at 1.95 Å (4 O), In at 2.07 Å (5 O)", "Bader_charge_e": -1.32, "electron's_potential_energy_over_the_mean_at_O_eV": 0.48}, "from_the_chosen_site_Å": 2.98, "film's_change": {"furthest_move": "O by 3.06 Å", "move_over_0.5_Å": "3 O and 1 Zn", "bonds_broken": "2 In–O, 2 Ga–O and 2 Zn–O", "bonds_made": "3 In–O and 1 Zn–O"}, "atoms_within_3.5_Å_xyz": "O 0.33 1.13 1.36; Ga 1.84 1.04 0.44; In -0.98 -0.44 2.00; Zn 0.37 -0.26 -2.28; O -1.46 -0.80 -2.12; O 1.63 1.78 -1.28; Zn -1.12 2.34 0.89; O 2.72 -0.57 0.62; O -1.23 2.35 -1.11; O 2.00 -1.02 -2.08; O 0.67 -1.99 2.35; O 0.35 -3.13 -0.26; O -2.32 1.12 1.88; O -1.83 -2.30 1.28; Zn -2.69 1.04 -1.44; In 2.26 -2.42 -0.60; Ga 0.16 2.51 -2.28", "formation_energy_eV": {"r²SCAN": 3.06, "HSE06": 3.25, "DD-PBE0": 4.08, "HISS": 4.22, "HSE06, relaxed": 3.33}, "of_which_the_images'_correction_in_r²SCAN_eV": 0.39, "a_lower_form_one_hop_away": {"hop": "the vacancy moves", "barrier_in_r²SCAN_eV": 1.01, "formation_energy_eV": {"r²SCAN": 2.1, "HSE06": 2.27, "DD-PBE0": 3.1, "HISS": 3.23, "HSE06, relaxed": 2.34}}, "formation_energy_at_the_chosen_site,_before_it_settles_eV": {"r²SCAN": 3.91, "HSE06": 4.13, "DD-PBE0": 4.97, "HISS": 5.16, "HSE06, relaxed": 4.19}}, {"charge": "+1", "starting_structures": "3, of which 1 gave electrons to the conduction band", "trapped_electrons": {"of_the_highest_filled_level": "In with 5 O has 14% (and gains 0.25 e), In with 5 O has 13% (and gains 0.24 e), Zn with 3 O has 13% (and gains 0.18 e)", "closest_of_those_metals": "In–Zn at 3.14 Å, against 3.20 in the perfect film"}, "film's_change": {"furthest_move": "O by 0.53 Å", "move_over_0.5_Å": "1 O", "bonds_made": "1 In–O"}, "trapped_electrons'_Kohn–Sham_level_eV": {"r²SCAN": -0.75, "HSE06": -1.29, "DD-PBE0": -2.12, "HISS": -1.81, "HSE06, relaxed": -1.31}, "formation_energy_eV": {"r²SCAN": 3.9, "HSE06": 4.0, "DD-PBE0": 4.47, "HISS": 4.85, "HSE06, relaxed": 4.05}, "of_which_the_images'_correction_in_r²SCAN_eV": 0.13}, {"charge": "0", "starting_structures": "28", "trapped_electrons": {"of_the_highest_filled_level": "Zn with 3 O has 15% (and gains 0.36 e), In with 4 O has 13% (and gains 0.47 e), In with 5 O has 11% (and gains 0.35 e)", "closest_of_those_metals": "Zn–In at 2.81 Å, against 3.20 in the perfect film"}, "film's_change": {"furthest_move": "Zn by 0.24 Å"}, "atoms_within_3.5_Å_xyz": "Zn -1.52 0.58 0.17; In 0.30 -1.17 1.41; In 0.77 -0.80 -1.52; O 0.96 -2.63 -0.14; O -1.73 0.97 2.07; O 0.92 0.57 2.75; O 0.32 0.84 -2.83; O -1.33 -1.87 -2.01; O -0.15 2.91 0.94; O -1.86 2.08 -1.25; O -1.47 -2.19 1.85; O 2.94 -0.41 -1.26; O 2.59 1.88 0.58; Ga -0.25 2.03 2.61", "trapped_electrons'_Kohn–Sham_level_eV": {"r²SCAN": -0.88, "HSE06": -1.49, "DD-PBE0": -2.33, "HISS": -2.02, "HSE06, relaxed": -1.54}, "formation_energy_eV": {"r²SCAN": 3.39, "HSE06": 3.2, "DD-PBE0": 3.26, "HISS": 3.68, "HSE06, relaxed": 3.2}}], "level_(+2/0)_from_the_conduction_edge_eV": {"r²SCAN": 0.16, "HSE06": -0.03, "DD-PBE0": -0.41, "HISS": -0.27, "HSE06, relaxed": -0.06}, "that_level_with_the_lower_forms_one_hop_away_eV": {"r²SCAN": 0.65, "HSE06": 0.46, "DD-PBE0": 0.08, "HISS": 0.23, "HSE06, relaxed": 0.43}, "stable_charge_at_the_conduction_edge,_before_any_hop": {"r²SCAN": "+2", "HSE06": "0", "DD-PBE0": "0", "HISS": "0", "HSE06, relaxed": "0"}, "those_methods_agree_on_it": false, "levels_with_every_charge_at_the_chosen_site_eV": {"(+2/0)": {"r²SCAN": -0.26, "HSE06": -0.47, "DD-PBE0": -0.85, "HISS": -0.74, "HSE06, relaxed": -0.5}, "(+2/+1)": {"r²SCAN": -0.01, "HSE06": -0.12, "DD-PBE0": -0.49, "HISS": -0.31, "HSE06, relaxed": -0.15}, "(+1/0)": {"r²SCAN": -0.52, "HSE06": -0.81, "DD-PBE0": -1.21, "HISS": -1.16, "HSE06, relaxed": -0.85}}, "correlation_energy_U_there,_the_second_electron's_level_less_the_first's_eV": {"r²SCAN": -0.51, "HSE06": -0.68, "DD-PBE0": -0.72, "HISS": -0.85, "HSE06, relaxed": -0.7}, "notes": ["At charge +1, the program warns of unconfirmed_state in HSE06, DD-PBE0 and HISS.", "In HSE06, DD-PBE0, HISS and relaxed HSE06, the other charge is the stable one after that hop."], "note_on_the_runs": "A run of rough relaxations has up to four, with the time of all and the steps of the longest.", "run_times": ["rough r²SCAN relaxations of a search, in our DFT code, 41 runs (167 to 168 atoms): 42 to 901 s each on 8 vCPUs (AMD EPYC, Intel Xeon).", "relaxations with a learned potential, and not DFT, 2 runs (167 atoms): 6 to 9 s each on one shared H100.", "r²SCAN relaxation and single point, in our DFT code, 6 runs (167 to 168 atoms): 205 to 353 s each on 8 vCPUs (AMD EPYC).", "single points in HSE06, DD-PBE0, HISS, with the search for lower states, in our DFT code, 5 runs (167 to 168 atoms): 37 to 181 s each on one H200.", "HSE06 relaxation and single point, in our DFT code, 5 runs (167 to 168 atoms): 20 to 68 s each on one H200.", "the molecule O₂ in each method, in our DFT code (2 atoms): 256 s on 8 vCPUs (AMD EPYC).", "r²SCAN force constants by finite differences, in our DFT code (168 atoms): 241 s on 8 vCPUs (AMD EPYC).", "single points in r²SCAN, HSE06, DD-PBE0, HISS, with the search for lower states, in our DFT code (168 atoms): 118 s on one H200.", "single points in HSE06, with the search for lower states, in our DFT code (168 atoms): 39 s on one H200."]}